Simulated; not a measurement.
{"title": "As in place of Ge, by its depth in Cl-covered Ge(001)-2×1", "sort": "surface segregation", "process": "epitaxy on Ge from the vapour, or its doping, pretreatment or contamination", "equation": "As (deep) + Ge (shallow) → As (shallow) + Ge (deep)", "surface": "Cl-covered Ge(001)-2×1: rows of dimers, four to a cell. Each dangling bond bears Cl.", "series": [{"series": "surface segregation, as the crystal changes (dopant: As; face: (001)-2×1; cover: Cl)", "what_changes": "the crystal", "here": "Ge, in a cell of four dimers"}, {"series": "surface segregation, as the dopant changes (crystal: Ge; face: (001)-2×1; cover: Cl; in a cell of four dimers)", "what_changes": "the dopant", "here": "As"}, {"series": "surface segregation, as the cover changes (dopant: As; crystal: Ge; face: (001)-2×1; in a cell of four dimers)", "what_changes": "the cover", "here": "Cl"}, {"series": "surface segregation, as the face changes (dopant: As; crystal: Ge; cover: Cl)", "what_changes": "the face", "here": "(001)-2×1, in a cell of four dimers"}], "method": {"slab": "The slab has 14 atomic layers, and was built at the bulk's r²SCAN+rVV10 lattice constants. Its lowest two layers are held, as is the underside's ending of H. The top's reconstruction and cover were chosen, and weren't tested against others. The dopant was relaxed from the lattice's sites. No other form, such as an interstitial, was searched for. For this record DFT relaxed all but the 32 held atoms of the slab's 136 (Ge₁₁₁AsH₁₆Cl₈), in a periodic cell of 11.31 by 11.31 Å at 90° (1.28 nm²) that is 35 Å high.", "dft": "Plane-wave PAW DFT in our DFT code, with a cutoff of 510 eV (around which the plane waves fade out), a 2×2 mesh of k-points shifted from Γ by 0.5 and 0.5 of a step, Gaussian smearing of 0.02 eV and a dipole correction. Each gas is one molecule in a box, at the same cutoff. Structures were converged on r²SCAN+rVV10's own forces, to 0.03 eV/Å unless a doubt says otherwise, by our optimiser, in which a learned potential only chooses the next point. Each energy is then a single point with a search for lower electronic states, magnetic ones included. The values in HSE06-D3(BJ), rev-vdW-DF2 and RPBE are such single points on r²SCAN+rVV10's structures, and not those methods' own minima or saddles. RPBE has no dispersion term, so can put a state that dispersion binds, as it does a large adsorbed molecule, far too high.", "search": "Each slab was relaxed by DFT from the built lattice, with no search for rebuilt forms, so a lower form may exist."}, "known_errors": ["This sort of step missed our check against measurements. Against 6 measured segregation enthalpies on Si(001) and Ge(001), r²SCAN+rVV10 was off by 0.29 eV on average (53% of their mean size), and too low in 4. On the same structures the error was 0.30 eV (53%) in HSE06-D3(BJ), 0.26 eV (47%) in rev-vdW-DF2, 0.28 eV (51%) in RPBE. Of 9 differences over 0.3 eV between those cases, r²SCAN+rVV10 had the right sign in 8, and was off by 0.39 eV (72%) on average. The references are all one laboratory's, from growth that may not have reached equilibrium, and no compound was checked.", "On our structures, mostly of non-metals, VASP's single points repeated 133 of r²SCAN+rVV10's barriers to 0.008 eV on average (1% of their mean size), and 159 reaction energies to 0.012 eV (1%). A finer k-mesh moved such values by under 0.01 eV on average (under 1%), and by 0.17 eV at most.", "Segregation energies can depend more on the k-mesh than that average, where the dopant gives a carrier. A dopant can also give its carrier to the surface's own states, and its energy then needn't have levelled off by the deep reference's layer.", "Energies are electronic ones, extrapolated to no smearing, with no zero-point, thermal or entropy terms and no spin–orbit coupling. They hold for this slab and coverage, and the slab's size wasn't varied for this case."], "values": [{"quantity": "segregation energy to the top atomic layer", "definition": "The neutral slab's energy with the As atom there, less that with it in the ninth atomic layer, so it's negative where the shallower site is favoured. There is one As atom to 128 Å² of the face, so neither state is the dilute bulk's. In a covered site the As atom starts bonded to that site's Cl.", "eV": {"r²SCAN+rVV10": 0.35, "HSE06-D3(BJ)": 0.39, "rev-vdW-DF2": 0.26, "RPBE": 0.25}, "agreement": "The slab's 3 methods with dispersion agree on the sign, and span 0.13 eV, or 37% of r²SCAN+rVV10's value. RPBE, without dispersion, has the same sign as r²SCAN+rVV10."}, {"quantity": "segregation energy to the second atomic layer", "definition": "As for the value before, at this site.", "eV": {"r²SCAN+rVV10": -0.22, "HSE06-D3(BJ)": -0.19, "rev-vdW-DF2": -0.27, "RPBE": -0.27}, "agreement": "The slab's 3 methods with dispersion agree on the sign, and span 0.08 eV, or 36% of r²SCAN+rVV10's value. RPBE, without dispersion, has the same sign as r²SCAN+rVV10."}, {"quantity": "segregation energy to the third atomic layer (between the dimer rows)", "definition": "As for the value before, at this site.", "eV": {"r²SCAN+rVV10": 0.0, "HSE06-D3(BJ)": 0.01, "rev-vdW-DF2": -0.01, "RPBE": -0.02}, "agreement": "The slab's 3 methods with dispersion lie on both sides of zero, and span 0.02 eV."}, {"quantity": "segregation energy to the third atomic layer (under a dimer row)", "definition": "As for the value before, at this site.", "eV": {"r²SCAN+rVV10": -0.15, "HSE06-D3(BJ)": -0.14, "rev-vdW-DF2": -0.21, "RPBE": -0.2}, "agreement": "The slab's 3 methods with dispersion agree on the sign, and span 0.07 eV, or 47% of r²SCAN+rVV10's value. RPBE, without dispersion, has the same sign as r²SCAN+rVV10."}, {"quantity": "segregation energy to the fourth atomic layer (between the dimer rows)", "definition": "As for the value before, at this site.", "eV": {"r²SCAN+rVV10": -0.04, "HSE06-D3(BJ)": -0.01, "rev-vdW-DF2": -0.1, "RPBE": -0.12}, "agreement": "The slab's 3 methods with dispersion agree on the sign, and span 0.09 eV. RPBE, without dispersion, has the same sign as r²SCAN+rVV10."}, {"quantity": "segregation energy to the fourth atomic layer (under a dimer row)", "definition": "As for the value before, at this site.", "eV": {"r²SCAN+rVV10": -0.09, "HSE06-D3(BJ)": -0.09, "rev-vdW-DF2": -0.14, "RPBE": -0.14}, "agreement": "The slab's 3 methods with dispersion agree on the sign, and span 0.05 eV. RPBE, without dispersion, has the same sign as r²SCAN+rVV10."}, {"quantity": "segregation energy to the sixth atomic layer", "definition": "As for the value before, at this site.", "eV": {"r²SCAN+rVV10": -0.04, "HSE06-D3(BJ)": -0.02, "rev-vdW-DF2": -0.09, "RPBE": -0.1}, "agreement": "The slab's 3 methods with dispersion agree on the sign, and span 0.07 eV. RPBE, without dispersion, has the same sign as r²SCAN+rVV10."}, {"quantity": "segregation energy to the top atomic layer, with that site's Cl gone to the gas as ½ Cl₂", "definition": "The energy of the slab with a bare As atom in its top layer and of half a Cl₂ molecule, less that of the wholly covered slab with the As atom in the ninth atomic layer.", "eV": {"r²SCAN+rVV10": 0.46, "HSE06-D3(BJ)": 0.37, "rev-vdW-DF2": 0.53, "RPBE": 0.2}, "agreement": "The slab's 3 methods with dispersion agree on the sign, and span 0.16 eV, or 35% of r²SCAN+rVV10's value. RPBE, without dispersion, has the same sign as r²SCAN+rVV10."}], "notes": ["HSE06-D3(BJ)'s values are less sure, since the program warned of the state “As in the third atomic layer (between the dimer rows)” and the state “As in the ninth atomic layer” (gap may close).", "In HSE06-D3(BJ) the total moment of 6 of the states doesn't fit the number of electrons, since levels are partly filled over the k-points. A state with a gap may lie lower in that method."], "states": {"about": "All of these are r²SCAN+rVV10's, unless a key names another method. An atom's number is its place in the cell, and a bonded neighbour is any atom within about 1.3 times the sum of the covalent radii, which at a saddle can be a mere contact. Bader's charges are left out where their basins were doubtful, and on a slab with covalent bonds between like atoms, where their signs can mislead. Löwdin's are on another scale, and are too positive by the electrons that their orbitals miss, as their mean shows. Atoms' moments are Hirshfeld's. A slab's gap and edges are those of the whole thin slab at its k-points, surface states and underside included, so they aren't the material's own. Those points omit Γ, so they can overstate even the slab's gap, and serve only to compare states. Where a molecule has no bound empty level, its LUMO is a state of its box. The dipole is the whole cell's, and is positive where its positive end is on top.", "each": [{"state": "As in the top atomic layer", "formula": "Ge₁₁₁AsH₁₆Cl₈", "forms_relaxed_by_dft": 1, "bonded_neighbours_Å": {"As6": "Cl135 2.19, Ge13 2.51, Ge12 2.51, Ge8 2.62"}, "loewdin_charges_e": {"As6": 0.35, "mean of all atoms": 0.03}, "gap_eV": {"r²SCAN+rVV10": 0.0, "HSE06-D3(BJ)": 0.0}, "dipole_e_Å": -0.88, "positions_Å": "As6 6.16 6.16 25.29; Ge8 8.01 8.01 25.26; Ge12 7.14 4.27 23.95; Ge13 4.27 7.14 23.95; Cl135 5.57 5.57 27.31"}, {"state": "As in the second atomic layer", "formula": "Ge₁₁₁AsH₁₆Cl₈", "forms_relaxed_by_dft": 1, "bonded_neighbours_Å": {"As12": "Ge22 2.49, Ge4 2.50, Ge6 2.50, Ge20 2.54"}, "loewdin_charges_e": {"As12": 0.04, "mean of all atoms": 0.03}, "gap_eV": {"r²SCAN+rVV10": 0.0, "HSE06-D3(BJ)": 0.0}, "dipole_e_Å": -0.88, "positions_Å": "Ge4 9.08 3.37 25.23; Ge6 6.19 6.25 25.24; As12 7.15 4.32 23.98; Ge20 5.64 2.81 22.61; Ge22 8.52 5.69 22.42"}, {"state": "As in the third atomic layer (between the dimer rows)", "formula": "Ge₁₁₁AsH₁₆Cl₈", "forms_relaxed_by_dft": 1, "bonded_neighbours_Å": {"As20": "Ge9 2.52, Ge26 2.52, Ge27 2.52, Ge12 2.52"}, "loewdin_charges_e": {"As20": 0.08, "mean of all atoms": 0.03}, "moments_muB": {"cell": 0.94}, "gap_eV": {"r²SCAN+rVV10": 0.04, "HSE06-D3(BJ)": 0.12}, "band_edges_from_the_vacuum_eV": {"HSE06-D3(BJ)": {"highest_filled": -5.26, "lowest_empty": -5.14}}, "dipole_e_Å": -0.95, "positions_Å": "Ge9 4.14 1.31 24.01; Ge12 7.17 4.34 24.01; As20 5.66 2.83 22.68; Ge26 7.10 1.39 21.19; Ge27 4.22 4.27 21.19"}, {"state": "As in the third atomic layer (under a dimer row)", "formula": "Ge₁₁₁AsH₁₆Cl₈", "forms_relaxed_by_dft": 1, "bonded_neighbours_Å": {"As22": "Ge30 2.48, Ge28 2.48, Ge12 2.50, Ge14 2.50"}, "loewdin_charges_e": {"As22": 0.06, "mean of all atoms": 0.03}, "gap_eV": {"r²SCAN+rVV10": 0.0, "HSE06-D3(BJ)": 0.0}, "dipole_e_Å": -0.92, "positions_Å": "Ge12 7.12 4.29 24.00; Ge14 9.85 7.02 24.00; As22 8.48 5.66 22.41; Ge28 9.94 4.20 21.03; Ge30 7.03 7.11 21.03"}, {"state": "As in the fourth atomic layer (between the dimer rows)", "formula": "Ge₁₁₁AsH₁₆Cl₈", "forms_relaxed_by_dft": 1, "bonded_neighbours_Å": {"As27": "Ge35 2.52, Ge38 2.52, Ge21 2.52, Ge20 2.52"}, "loewdin_charges_e": {"As27": 0.07, "mean of all atoms": 0.03}, "gap_eV": {"r²SCAN+rVV10": 0.0, "HSE06-D3(BJ)": 0.0}, "dipole_e_Å": -1.0, "positions_Å": "Ge20 5.69 2.80 22.70; Ge21 2.80 5.69 22.70; As27 4.24 4.24 21.23; Ge35 2.84 2.84 19.68; Ge38 5.65 5.65 19.68"}, {"state": "As in the fourth atomic layer (under a dimer row)", "formula": "Ge₁₁₁AsH₁₆Cl₈", "forms_relaxed_by_dft": 1, "bonded_neighbours_Å": {"As30": "Ge22 2.47, Ge24 2.47, Ge38 2.48, Ge40 2.48"}, "loewdin_charges_e": {"As30": 0.09, "mean of all atoms": 0.03}, "gap_eV": {"r²SCAN+rVV10": 0.0, "HSE06-D3(BJ)": 0.0}, "dipole_e_Å": -0.98, "positions_Å": "Ge22 8.51 5.63 22.44; Ge24 5.63 8.51 22.44; As30 7.07 7.07 21.05; Ge38 5.60 5.60 19.69; Ge40 8.54 8.54 19.69"}, {"state": "As in the sixth atomic layer", "formula": "Ge₁₁₁AsH₁₆Cl₈", "forms_relaxed_by_dft": 1, "bonded_neighbours_Å": {"As44": "Ge52 2.49, Ge36 2.50, Ge38 2.50, Ge54 2.51"}, "loewdin_charges_e": {"As44": 0.08, "mean of all atoms": 0.03}, "gap_eV": {"r²SCAN+rVV10": 0.0, "HSE06-D3(BJ)": 0.0}, "dipole_e_Å": -1.05, "positions_Å": "Ge36 8.45 2.73 19.75; Ge38 5.56 5.62 19.75; As44 7.03 4.21 18.32; Ge52 5.62 2.79 16.85; Ge54 8.49 5.66 16.88"}, {"state": "As in the ninth atomic layer", "formula": "Ge₁₁₁AsH₁₆Cl₈", "forms_relaxed_by_dft": 1, "bonded_neighbours_Å": {"As70": "Ge59 2.49, Ge76 2.50, Ge77 2.50, Ge62 2.51"}, "loewdin_charges_e": {"As70": 0.07, "mean of all atoms": 0.03}, "moments_muB": {"cell": 0.58}, "gap_eV": {"r²SCAN+rVV10": 0.01, "HSE06-D3(BJ)": 0.08}, "dipole_e_Å": -1.14, "positions_Å": "Ge59 4.23 4.23 15.48; Ge62 7.11 7.11 15.54; As70 5.67 5.67 14.06; Ge76 7.11 4.22 12.62; Ge77 4.22 7.11 12.62"}, {"state": "As in the top atomic layer, without that site's Cl", "formula": "Ge₁₁₁AsH₁₆Cl₇", "forms_relaxed_by_dft": 1, "bonded_neighbours_Å": {"As6": "Ge12 2.48, Ge13 2.48, Ge8 2.53"}, "loewdin_charges_e": {"As6": 0.01, "mean of all atoms": 0.03}, "gap_eV": {"r²SCAN+rVV10": 1.0, "HSE06-D3(BJ)": 1.36}, "band_edges_from_the_vacuum_eV": {"r²SCAN+rVV10": {"highest_filled": -6.13, "lowest_empty": -5.13}, "HSE06-D3(BJ)": {"highest_filled": -6.35, "lowest_empty": -4.98}}, "dipole_e_Å": -1.0, "positions_Å": "As6 6.09 6.09 25.47; Ge8 7.87 7.87 25.17; Ge12 7.10 4.42 23.94; Ge13 4.42 7.10 23.94"}, {"state": "Cl₂ in the gas", "formula": "Cl₂", "bonded_neighbours_Å": {"Cl1": "Cl2 1.99"}, "loewdin_charges_e": {"Cl1": 0.05, "mean of all atoms": 0.05}, "homo_lumo_gap_eV": {"r²SCAN+rVV10": 3.47, "HSE06-D3(BJ)": 4.75}}]}, "run_times": ["r²SCAN+rVV10 relaxation in our DFT code, with the learned potential PET-MAD choosing the steps, 8 runs (136 atoms): 222 to 562 s each on 32 vCPUs (AMD EPYC, Intel Xeon).", "r²SCAN+rVV10 single point in our DFT code, with a search for lower electronic states, 8 runs (136 atoms): 223 to 407 s each on 32 vCPUs (AMD EPYC, Intel Xeon).", "r²SCAN+rVV10 relaxation in our DFT code, with the learned potential PET-MAD choosing the steps (135 atoms): 183 s on 16 vCPUs (AMD EPYC).", "r²SCAN+rVV10 single point in our DFT code, with a search for lower electronic states (135 atoms): 568 s on 16 vCPUs (AMD EPYC).", "r²SCAN+rVV10 relaxation of a molecule in our DFT code, with the learned potential PET-MAD choosing the steps (2 atoms): 25 s on 8 vCPUs (AMD EPYC).", "r²SCAN+rVV10 single point of a molecule in our DFT code, with a search for lower electronic states (2 atoms): 19 s on 8 vCPUs (AMD EPYC).", "rev-vdW-DF2 single point in our DFT code, with a search for lower electronic states, 8 runs (136 atoms): 142 to 351 s each on 32 vCPUs (AMD EPYC, Intel Xeon).", "RPBE single point in our DFT code, with a search for lower electronic states, 8 runs (136 atoms): 137 to 762 s each on 32 vCPUs (AMD EPYC, Intel Xeon).", "HSE06-D3(BJ) single point in our DFT code, with a search for lower electronic states, 9 runs (135 to 136 atoms): 41 to 53 s each on one H200.", "rev-vdW-DF2 single point in our DFT code, with a search for lower electronic states (135 atoms): 456 s on 16 vCPUs (AMD EPYC).", "RPBE single point in our DFT code, with a search for lower electronic states (135 atoms): 384 s on 16 vCPUs (AMD EPYC).", "rev-vdW-DF2 single point of a molecule in our DFT code, with a search for lower electronic states (2 atoms): 15 s on 8 vCPUs (Intel Xeon).", "RPBE single point of a molecule in our DFT code, with a search for lower electronic states (2 atoms): 8 s on 8 vCPUs (Intel Xeon).", "HSE06-D3(BJ) single point of a molecule in our DFT code, with a search for lower electronic states (2 atoms): 13 s on 8 vCPUs (Intel Xeon).", "ωB97M-V single point of a molecule in our DFT code, with a search for lower electronic states (2 atoms): 32 s on 8 vCPUs (Intel Xeon)."]}